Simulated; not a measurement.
{"formula": "Rh2CuGa", "space_group": "Fm-3m", "property": "optical response and colour of a metal", "method": {"name": "r²SCAN", "program": "dft", "known_error": "In our tests on 21 metals, its reflectance near 633 nm missed the measured one by 4 percentage points in the median, but by 19 to 28 in copper, TiN and AuAl₂, and in an earlier test by 38 in VN."}, "notes": ["The spectrum is that of independent particles, without local fields or spin–orbit coupling. The free electrons' damping isn't calculated, but taken as 0.1 eV. The transitions between bands are smeared by 0.1 eV, and their lifetimes, which would smooth peaks and dips, are left out.", "A reflectance is a flat surface's at normal incidence, and the colour is that of its mirror reflection in daylight. They and ε are means over polarisations. The film is free-standing and has that mean ε, and the sunlight is AM1.5G. The sphere is far smaller than the wavelength, and a value for a range is a mean over photon energy.", "r²SCAN puts the filled d bands of Cu too high, so any transitions from them begin too low, in a true metal by some tenths of an eV.", "The lowest plasmon is taken as the first energy at which ε₁ rises through zero with an ε₂ under 2, or under 5 if that zero is sharp. The strongest peak of energy loss can lie far higher. Over 8 eV ε₁ often grazes zero, so the plasmon can be many eV wide, and another zero could have counted. Its energy hasn't been tested against measurement."], "structure": {"cell": {"a": 5.936}, "sites": [["Rh", "8c", 0.25, 0.25, 0.25], ["Cu", "4a", 0, 0, 0], ["Ga", "4b", 0.5, 0.5, 0.5]], "relaxed_in": "r²SCAN", "starting_structure": "a calculated one from the Materials Project"}, "values": {"unscreened_plasma_energy_of_free_electrons_eV": 6.13, "lowest_plasmon_eV": 16.77, "interband_onset_eV": null, "reflectance_percent": {"450 nm": 52, "550 nm": 53, "633 nm": 54, "650 nm": 54}, "permittivity_at_633_nm": {"ε1": -1.8, "ε2": 18}, "interband_ε2": {"0.5 eV": 27, "0.75 eV": 34, "1 eV": 24, "1.25 eV": 17, "1.5 eV": 16, "2 eV": 18, "3 eV": 13, "5 eV": 5.5}, "plasmonic_quality_−ε1/ε2_at_633_nm": 0.1, "colour_CIELAB": {"L*": 78, "a*": 0, "b*": 1, "C*": 1}, "sunlight_absorbed_by_an_opaque_piece_percent": 38, "daylight_through_a_10_nm_film_percent": 25, "absorption_of_a_small_sphere_in_water_um2_per_um3": {"400 to 700 nm": 17, "700 to 1350 nm": 6.5}, "mean_interband_ε2_from_800_to_2500_nm": 25}, "ground_state": {"method": "r²SCAN", "program": "dft", "energy_above_hull_meV_per_atom": 18, "magnetic_order": "none"}, "notes_on_the_results": {"notes": ["The mean ε₁ first rises through zero at 5.29 eV, but with an ε₂ of 4.8 that is too damped to count as a plasmon. With such a loss a zero counts only if its width is under a fifth of its energy, and this one's width is 4.02 eV. The lowest zero that is sharp, or has little loss, is the plasmon at 16.77 eV.", "Up to 8 eV, the mean ε₂ of the transitions between bands has local peaks of 37 at 0.7 eV and 8.2 at 6.0 eV. It is already over 1 at 0.3 eV, the lowest energy that is looked at, so no onset is given. A clear window, in which it stays under 1 just above the plasmon, is looked for only where the plasmon lies under 5 eV.", "The absorption of a small sphere of it in water has no strong, clear peak between 0.5 and 5 eV, but rises to 76 μm² per μm³ by 5 eV. The sphere's plasmon needs ε₁ near −3.5 and a small ε₂."]}, "run_times": {"this_property": ["r²SCAN single point with independent-particle optics (4 atoms, 11×11×11 k-mesh, 62 bands, k·p interpolation between the k-points): 32 s on 4 vCPUs (AMD EPYC)."]}}